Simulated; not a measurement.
{"material": "amorphous B₆₂Si₂₆N₁₂ at 1.812 g/cm³", "family": "covalent amorphous films", "design": {"base": "B", "second": "Si", "second_percent": 26, "third": "N", "third_percent": 12, "fourth": null, "fourth_percent": 0, "packing": 71}, "method": "VASP, version 6.6.1. Learned potentials (NEP89, and with Si also a NEP fitted to PBEsol) cool six melts of 100 to 155 atoms at the design's density, with springs that keep H₂, N₂ and O₂ from forming, and with Si also keep O from bonding to C or H. Each melt is cooled at four rates, and PET-MAD anneals the lowest in energy of those with no crystallites or stacked layers, so a design can end amorphous only because it was cooled faster. r²SCAN+rVV10 (PAW, one k-point) relaxes each glass's atoms at 0 K, and gives its stresses under strains of 1.5%, in which the potential proposes how the ions follow. Directions in which it slides are pinned, which can raise a modulus and lower κ, and a cell over 1.6 times as stiff as the median is left out. On four cells, r²SCAN gives the spectrum of independent electrons, whose empty bands are raised by HSE06's shift, and a finite field gives ε∞ and the Born charges, for κ. Where those miss their sum rule by over 0.015 e an atom the field is run again, and one that stays over 0.1 is left out. The index is from that ε∞, with the spectrum's dispersion. A cell has no ε∞ where its r²SCAN gap at the field's one k-point is under 0.25 eV, or where ε∞ differs by over 1.4 times between axes, is over 20, or lies far above its own spectrum's sum. Each cell's numbers of atoms are rounded so that it has an even number of electrons. The random starts are fixed, so a design always gives the same cells, and designs a point or two apart often share some.", "check_against_measurements": {"summary": "Against measurements on deposited films, at their measured densities, this method's mean error, and its root-mean-square error in a change, were: Young's modulus 15% high and 31% (9 cases, and 4 with no value); index 31% high and 76% (10 cases, and 7 with no value); dielectric constant κ 4% low and 23% (13 cases, and 1 with no value). Over amorphous materials of all sorts, they were 1% high and 2% for 50 bond lengths, and 1% high and 13% for 53 coordination numbers. The index did no better than predicting no change. No formation energy or thermal conductivity was compared.", "properties": {"Young's modulus": {"bar": "missed, with an error in a change of 31%, against a bar of 22% and 143% for predicting no change", "least_change_taken_as_resolved": "37%"}, "dielectric constant κ": {"bar": "missed, with an error in a change of 23%, against a bar of 15% and 40% for predicting no change", "least_change_taken_as_resolved": "27%"}, "mean bond length": {"bar": "missed, with an error in a change of 2.7% among films, against a bar of 2% and 22% for predicting no change", "least_change_taken_as_resolved": "4%"}, "mean coordination number": {"bar": "missed, with an error in a change of 13% (15% among films), against a bar of 10% and 69% for predicting no change", "least_change_taken_as_resolved": "17%"}}, "failed": {"refractive index": "an error in a change of 76%, against a bar of 3.5% and 18% for predicting no change"}}, "no_result": "Too few cells gave a relaxed glass. At this density 4 of the 6 melts ended with a large hole, or with no network that runs through the cell in all three directions, and are left out. Cell 1 gave no response to a field. The electrons didn't reach self-consistency.", "run_times": ["melt and quenches on learned NEPs in LAMMPS, and an anneal on PET-MAD-S 1.6, 6 runs (100 atoms): 4,851 to 5,417 s each on 4 vCPUs (AMD EPYC).", "r²SCAN+rVV10 relaxation in VASP, 2 runs (100 atoms): 914 to 1,350 s each on 16 vCPUs (AMD EPYC, Intel Xeon).", "a step, with no result: 5,803 s on 16 vCPUs (AMD EPYC).", "r²SCAN+rVV10 elastic constants in VASP, 2 runs (100 atoms): 868 to 1,672 s each on 16 vCPUs (AMD EPYC, Intel Xeon).", "HSE06 levels in VASP (100 atoms): 96 s on 16 vCPUs (Intel Xeon).", "r²SCAN optical spectrum in VASP (100 atoms): 460 s on 16 vCPUs (AMD EPYC)."]}